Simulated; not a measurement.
{"series": "Pt(CO)* → Pt* + CO* on PtSi(011)", "what_changes": "the layer that covers the face", "about": "These values are gathered from the members' own records, and the series may have further members that aren't given here. A pair of members is compared in the methods that have both. The methods disagree on it if two put it in opposite orders, each by more than any stated margin, and it's otherwise too close to tell if one is within that margin. Signs are counted likewise. A percentage is null where the mean size is within the margin. Agreement between methods doesn't show that they're right.", "quantities": [{"quantity": "the top above the reactants, in eV", "methods_and_checks": ["Plane-wave PAW DFT. rev-vdW-DF2 made the structures and vibrations, from starts that learned potentials proposed, and r²SCAN+rVV10, optB88-vdW and RPBE are single points on those structures. optB88-vdW is close kin to rev-vdW-DF2, so their agreement shows little. RPBE has no dispersion, so it binds large fragments too weakly, to the slab and to each other. A star marks what is adsorbed. Energies are electronic, with no zero-point energy unless they say so. PET-MAD ran with D3 dispersion. A covered cell keeps its whole layer, and no barrier to getting through that is counted. Against 15 barriers of small molecules on Ru, Rh, Ir and NiAl, derived from measurements (three are those of functionals that match molecular beams, one of them RPBE), the mean absolute error was 0.41 eV (46% of the mean size) in rev-vdW-DF2, 0.50 (55%) in r²SCAN+rVV10, 0.35 (39%) in optB88-vdW and 0.16 (18%) in RPBE. On average rev-vdW-DF2 put the 7 from the gas 0.56 eV (77%) too low, the 5 splittings on the surface 0.29 eV (31%) too low and the 3 recombinations 0.28 eV (22%) too high. In rev-vdW-DF2, 29 differences between them of over 0.2 eV (0.87 on average) were 58% off, and 86% had the right sign. So rev-vdW-DF2 missed our pass mark (0.2 eV and 25%, with differences under 50% off and 85% right in sign). RPBE met it. Trends between faces are barely tested. No measured case had a halogen, a precursor or a large ligand, or was on Mo or a silicide. That check is of clean faces. Among spectators only two values were checked, water's binding among O on Ru and CO's barrier to burning among O on Rh (with 0.44 of a layer, against the measured 0.5), and the mean absolute error was 0.18 eV (20% of the mean size) in rev-vdW-DF2, 0.33 (37%) in r²SCAN+rVV10, 0.18 (21%) in optB88-vdW and 0.27 (30%) in RPBE. These are too few for a pass."], "members": [{"member": "none", "rev-vdW-DF2": 1.52, "r²SCAN+rVV10": 1.63, "optB88-vdW": 1.51, "RPBE": 1.84}, {"member": "Cl*, 8 in the cell, or 5.1 a nm²", "note": "Its own record lists doubts.", "rev-vdW-DF2": 1.45, "r²SCAN+rVV10": 1.5, "optB88-vdW": 1.38, "RPBE": 1.57}, {"member": "Pt*, 20 in the cell, or 12.7 a nm²", "note": "Its own record lists doubts. ", "r²SCAN+rVV10": 0.67, "optB88-vdW": 0.85}, {"member": "Si*, 25 in the cell, or 15.8 a nm²", "note": "Its own record lists doubts.", "rev-vdW-DF2": 1.36, "r²SCAN+rVV10": 1.5, "optB88-vdW": 1.45, "RPBE": 1.54}]}]}